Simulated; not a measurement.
{"reaction": "AlH3(AsH3) → AlH3 + AsH3", "what": "Loss of AsH3 from (arsine)trihydridoaluminium as a neutral molecule, in the gas", "ligands": {"AsH3": "arsine"}, "about": "Each species is calculated as one uncharged molecule in vacuum, in its lowest form found, whatever its form in a real solid, liquid or vapour. Molecules are chosen to fill series, and some have never been made.", "series": ["Loss of AsH3 from MH3(AsH3) as a neutral molecule, in the gas", "Loss of L from AlH3L as a neutral molecule, in the gas", "Loss of AsH3 from Al(AsH3)Z3 as a neutral molecule, in the gas"], "method": {"program": "The DFT code, in Gaussian basis sets, with all electrons and scalar relativity (X2C).", "structures": "Shapes, conformers and spins were searched with the learned potential OrbMol-v2. The lowest few of each spin were then relaxed in PBE0-D3(BJ), which also gave the harmonic vibrations. That used x2c-TZVPPall on C and H, and the energies' basis on other atoms.", "energies": "Single points on those structures, each with a search for lower electronic states, in x2c-TZVPPall (quadruple zeta from K on) with added diffuse functions, and with no counterpoise correction. Open shells are unrestricted, and so is a singlet where that lowers it. Each species has the spin that is lowest in ωB97M-V, which is the main method. ωB97M(2) is a double hybrid.", "CCSD(T)": "On restricted Hartree–Fock orbitals, in x2c-TZVPPall, plus MP2's change on going to x2c-QZVPPall with added diffuse functions. Hf to Hg instead have cc-pwCVTZ-PP and cc-pwCVQZ-PP, with core potentials. The valence is correlated, with any shells just under it, and the rest is frozen. It isn't extrapolated to a complete basis.", "thermal_terms": "An ideal gas at 1 bar, of rigid rotors with PBE0-D3(BJ)'s unscaled harmonic vibrations. The entropy of modes under about 100 cm⁻¹ is damped by Grimme's formula. Only one conformer counts, so entropies and free energies of floppy molecules are rough. All the methods share these terms, and the spin–orbit shift.", "charges_and_bond_orders": "Intrinsic charges and spin populations come from the DFT code's own form of intrinsic atomic orbitals, and bond orders are Wiberg–Mayer indices in similar orbitals.", "spin_orbit_coupling": "Only degenerate radicals' first-order lowering is counted, from their PBE0 orbitals, or for a free atom from the DFT code's built-in PBE atom."}, "check_against_measurements": "On 25 measured binding enthalpies of neutral ligands (mostly CO on transition metals, and amines and ethers on group 13), ωB97M-V is off by a mean of 13 kJ/mol (12%), and misses the marks that were set beforehand. Its changes between like molecules are 52% off, and 23 of the 27 clear ones have the right sign. The other methods' mean errors are PBE0-D3(BJ) 14% (a miss), r²SCAN-D4 17% (a miss), ωB97M(2) 27% (a miss), CCSD(T) 9.9% on 18. CCSD(T)'s leaves out 2 cases with a free Cu atom or opposed spins, withheld by a rule made after this check showed that such values can be far off.", "check_of_the_search": "Of 139 random reactions that were searched again, with 2.5 times the effort and other random starts, 0 of 263 species and 2 of 32 saddles came out over 4 kJ/mol lower. The largest fall in a barrier was 41 kJ/mol (13%). The reaction enthalpies moved by a mean of 0.1 kJ/mol (0.04%). That leaves out 1 whose repeat hadn't ended.", "products_less_reactants": {"enthalpy_at_298_K_kJ_per_mol": {"ωB97M-V": 43.1, "PBE0-D3(BJ)": 53.9, "r²SCAN-D4": 51.0, "ωB97M(2)": 43.8, "CCSD(T)": 42.9}, "agreement": "The 5 values agree on its sign. They span 11 kJ/mol, or 25% of ωB97M-V's.", "its_parts_kJ_per_mol": {"ωB97M-V electronic energy": 50.4, "spin–orbit shift": 0.0, "PBE0-D3(BJ) zero-point energy": -9.5, "heating to 298 K": 2.2}, "PBE0-D3(BJ)_entropy_at_298_K_J_per_mol_K": 120, "ωB97M-V_Gibbs_energy_at_1_bar_kJ_per_mol": {"298 K": 7, "500 K": -17, "700 K": -40}, "D3(BJ)_dispersion's_part_of_PBE0's_value_kJ_per_mol": 6.2}, "the_broken_bond_in_PBE0-D3(BJ)": {"ligand": "AsH3", "distances_Å": {"Al–As": 2.627}, "bond_order": 0.55, "relaxed_force_constant_N_per_m": 50, "ligand's_intrinsic_charge_e": 0.3, "ligand's_Bader_charge_e": 0.03, "electronic_energy_to_part_the_unrelaxed_fragments_kJ_per_mol": 72, "their_relaxation_afterwards_kJ_per_mol": {"the rest": -7, "the ligand": -5}}, "ceilings_on_the_rate": {"method": "A rough ceiling, as no path was searched: the equilibrium constant, times the rate at which the two products would rejoin if every collision of hard spheres 5 Å across did so, and at most kT/h. A barrier to rejoining, a change of spin or the need to line up makes the real rate lower, perhaps by powers of ten. It's the forward rate alone, in the high-pressure limit, so a small molecule at a reactor's pressure can be far slower, and a surface far faster. The rates aren't checked against measurements, and an error of 10 kJ/mol changes one 8-fold at 300 °C. The methods share their entropies, whose error can be tenfold too, and isn't in the spread.", "200 °C": {"log10_of_the_rate_per_s": {"ωB97M-V": 11.4, "PBE0-D3(BJ)": 10.2, "r²SCAN-D4": 10.5, "ωB97M(2)": 11.3, "CCSD(T)": 11.4}, "spread_across_methods_in_powers_of_ten": 1.2, "in_ωB97M-V": {"set_by": "the products' parting", "ΔH_kJ_per_mol": 41, "log10_of_the_prefactor_of_exp(−ΔH/RT)_per_s": 15.9}}, "300 °C": {"log10_of_the_rate_per_s": {"ωB97M-V": 12.2, "PBE0-D3(BJ)": 11.2, "r²SCAN-D4": 11.5, "ωB97M(2)": 12.1, "CCSD(T)": 12.2}, "spread_across_methods_in_powers_of_ten": 1.0, "in_ωB97M-V": {"set_by": "the products' parting", "ΔH_kJ_per_mol": 39, "log10_of_the_prefactor_of_exp(−ΔH/RT)_per_s": 15.8}}, "400 °C": {"log10_of_the_rate_per_s": {"ωB97M-V": 12.7, "PBE0-D3(BJ)": 11.9, "r²SCAN-D4": 12.1, "ωB97M(2)": 12.6, "CCSD(T)": 12.7}, "spread_across_methods_in_powers_of_ten": 0.9, "in_ωB97M-V": {"set_by": "the products' parting", "ΔH_kJ_per_mol": 38, "log10_of_the_prefactor_of_exp(−ΔH/RT)_per_s": 15.6}}}, "species": [{"species": "AlH3(AsH3)", "name": "(arsine)trihydridoaluminium", "formula": "H6AlAs", "spin": "singlet", "starts_relaxed": {"by the learned potential": 32, "by DFT, until clearly higher": 4}, "in_PBE0-D3(BJ)": {"bonds_to_the_centre": [{"ligand": "H", "count": 3, "distances_Å": {"Al–H": 1.594}, "bond_order": 0.92, "relaxed_force_constant_N_per_m": 199, "ligand's_intrinsic_charge_e": -0.23}, {"ligand": "AsH3", "count": 1, "distances_Å": {"Al–As": 2.627}, "bond_order": 0.55, "relaxed_force_constant_N_per_m": 50, "ligand's_intrinsic_charge_e": 0.3}], "angles_degrees": {"As–Al–H": [96], "H–Al–H": [119]}, "centre's_charge_e": {"intrinsic": 0.41, "Bader": 2.21}, "dipole_moment_D": 3.65, "highest_filled_level_eV": -7.91, "orbital_gap_eV": 7.02, "zero_point_energy_kJ_per_mol": 115.0, "entropy_at_298_K_J_per_mol_K": 310, "strongest_harmonic_infrared_bands_[cm⁻¹,km/mol]": [[687, 691], [754, 298], [1871, 529], [2264, 73], [2284, 82]], "atoms_Å": "Al 0.000 0.000 0.000; H 0.002 -1.564 -0.312; H -0.804 0.980 -0.968; H 1.153 0.604 0.921; As -1.833 -0.091 1.880; H -2.274 1.176 2.559; H -3.205 -0.624 1.573; H -1.595 -0.895 3.127"}}, {"species": "AlH3", "name": "aluminium trihydride", "formula": "H3Al", "spin": "singlet", "starts_relaxed": {"by the learned potential": 16, "by DFT, until clearly higher": 3}, "in_PBE0-D3(BJ)": {"bonds_to_the_centre": [{"ligand": "H", "count": 3, "distances_Å": {"Al–H": 1.584}, "bond_order": 0.93, "relaxed_force_constant_N_per_m": 212, "ligand's_intrinsic_charge_e": -0.23}], "angles_degrees": {"H–Al–H": [120]}, "centre's_charge_e": {"intrinsic": 0.7, "Bader": 2.22}, "dipole_moment_D": 0.0, "highest_filled_level_eV": -8.57, "orbital_gap_eV": 6.8, "zero_point_energy_kJ_per_mol": 48.1, "entropy_at_298_K_J_per_mol_K": 208, "strongest_harmonic_infrared_bands_[cm⁻¹,km/mol]": [[702, 324], [785, 414], [1927, 516]], "atoms_Å": "Al 0.000 0.000 0.000; H 0.311 0.949 -1.230; H 1.128 -0.303 1.071; H -1.438 -0.645 0.160"}}, {"species": "AsH3", "name": "arsine", "formula": "H3As", "smiles": "[AsH3]", "spin": "singlet"}], "run_times": ["search over shapes, conformers and spins, with the learned potential OrbMol-v2, 3 runs (4 to 8 atoms): 11 to 35 s each on 4 vCPUs (AMD EPYC, Intel Xeon).", "PBE0-D3(BJ) relaxations and vibrations, in the DFT code, 3 runs (4 to 8 atoms): 22 to 140 s each on 4 vCPUs (AMD EPYC).", "single points in four functionals, with PBE0's charges and bond orders, in the DFT code, 3 runs (4 to 8 atoms): 11 to 41 s each on 4 vCPUs (AMD EPYC).", "CCSD(T) in a triple-zeta basis, and MP2 in a quadruple-zeta one, in the DFT code (8 atoms): 16 s on 8 vCPUs (AMD EPYC).", "CCSD(T) in a triple-zeta basis, and MP2 in a quadruple-zeta one, in the DFT code, 2 runs (4 atoms): 5 s each on 4 vCPUs (AMD EPYC).", "PBE0-D3(BJ) single points of the two unrelaxed fragments, in the DFT code (4 atoms): 5 s on 4 vCPUs (AMD EPYC)."]}